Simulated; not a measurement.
{"reaction": "MnCp(C2Me2)(CO)2 → MnCp(CO)2 + butyne", "what": "Loss of C2Me2 from (2-butyne)dicarbonyl(cyclopentadienyl)manganese as a neutral molecule, in the gas", "ligands": {"Cp": "cyclopentadienyl", "C2Me2": "2-butyne", "CO": "carbonyl"}, "about": "Each species is calculated as one uncharged molecule in vacuum, in its lowest form found, whatever its form in a real solid, liquid or vapour. Molecules are chosen to fill series, and some have never been made.", "series": ["Loss of L from MnCp(CO)2L as a neutral molecule, in the gas"], "method": {"program": "The DFT code, in Gaussian basis sets, with all electrons and scalar relativity (X2C).", "structures": "Shapes, conformers and spins were searched with the learned potential OrbMol-v2. The lowest few of each spin were then relaxed in PBE0-D3(BJ), which also gave the harmonic vibrations. That used x2c-TZVPPall on C and H, and the energies' basis on other atoms.", "energies": "Single points on those structures, each with a search for lower electronic states, in x2c-TZVPPall (quadruple zeta from K on) with added diffuse functions, and with no counterpoise correction. Open shells are unrestricted, and so is a singlet where that lowers it. Each species has the spin that is lowest in ωB97M-V, which is the main method. ωB97M(2) is a double hybrid. Its second-order term can fail badly for a partly filled d shell, above all in the first row.", "CCSD(T)": "On restricted Hartree–Fock orbitals, in x2c-TZVPPall, plus MP2's change on going to x2c-QZVPPall with added diffuse functions. Hf to Hg instead have cc-pwCVTZ-PP and cc-pwCVQZ-PP, with core potentials. The valence is correlated, with any shells just under it, and the rest is frozen. It isn't extrapolated to a complete basis.", "thermal_terms": "An ideal gas at 1 bar, of rigid rotors with PBE0-D3(BJ)'s unscaled harmonic vibrations. The entropy of modes under about 100 cm⁻¹ is damped by Grimme's formula. Only one conformer counts, so entropies and free energies of floppy molecules are rough. All the methods share these terms, and the spin–orbit shift.", "charges_and_bond_orders": "Intrinsic charges and spin populations come from the DFT code's own form of intrinsic atomic orbitals, and bond orders are Wiberg–Mayer indices in similar orbitals.", "spin_orbit_coupling": "Only degenerate radicals' first-order lowering is counted, from their PBE0 orbitals, or for a free atom from the DFT code's built-in PBE atom."}, "check_against_measurements": "On 25 measured binding enthalpies of neutral ligands (mostly CO on transition metals, and amines and ethers on group 13), ωB97M-V is off by a mean of 13 kJ/mol (12%), and misses the marks that were set beforehand. Its changes between like molecules are 52% off, and 23 of the 27 clear ones have the right sign. The other methods' mean errors are PBE0-D3(BJ) 14% (a miss), r²SCAN-D4 17% (a miss), ωB97M(2) 27% (a miss), CCSD(T) 9.9% on 18. CCSD(T)'s leaves out 2 cases with a free Cu atom or opposed spins, withheld by a rule made after this check showed that such values can be far off.", "check_of_the_search": "Of 139 random reactions that were searched again, with 2.5 times the effort and other random starts, 0 of 263 species and 2 of 32 saddles came out over 4 kJ/mol lower. The largest fall in a barrier was 41 kJ/mol (13%). The reaction enthalpies moved by a mean of 0.1 kJ/mol (0.04%). That leaves out 1 whose repeat hadn't ended.", "doubts": ["Some of these results are doubtful; see the notes after them."], "products_less_reactants": {"enthalpy_at_298_K_kJ_per_mol": {"ωB97M-V": 108.1, "PBE0-D3(BJ)": 111.2, "r²SCAN-D4": 140.6, "ωB97M(2)": 226.2, "CCSD(T)": 154.0}, "agreement": "The 5 values agree on its sign. They span 118 kJ/mol, or 109% of ωB97M-V's.", "its_parts_kJ_per_mol": {"ωB97M-V electronic energy": 116.5, "spin–orbit shift": 0.0, "PBE0-D3(BJ) zero-point energy": -11.4, "heating to 298 K": 2.9}, "PBE0-D3(BJ)_entropy_at_298_K_J_per_mol_K": 201, "ωB97M-V_Gibbs_energy_at_1_bar_kJ_per_mol": {"298 K": 48, "500 K": 7, "700 K": -32}, "D3(BJ)_dispersion's_part_of_PBE0's_value_kJ_per_mol": 27.5}, "the_broken_bond_in_PBE0-D3(BJ)": {"ligand": "C2Me2", "binds": "by 2 of its 2 possible donor atoms", "distances_Å": {"Mn–C": [2.107, 2.107]}, "sum_of_those_bonds'_orders": 0.79, "ligand's_intrinsic_charge_e": -0.11, "ligand's_Bader_charge_e": -0.13, "electronic_energy_to_part_the_unrelaxed_fragments_kJ_per_mol": 214, "their_relaxation_afterwards_kJ_per_mol": {"the rest": -38, "the ligand": -56}}, "ceilings_on_the_rate": {"method": "A rough ceiling, as no path was searched: the equilibrium constant, times the rate at which the two products would rejoin if every collision of hard spheres 5 Å across did so, and at most kT/h. A barrier to rejoining, a change of spin or the need to line up makes the real rate lower, perhaps by powers of ten. It's the forward rate alone, in the high-pressure limit, so a small molecule at a reactor's pressure can be far slower, and a surface far faster. The rates aren't checked against measurements, and an error of 10 kJ/mol changes one 8-fold at 300 °C. The methods share their entropies, whose error can be tenfold too, and isn't in the spread.", "200 °C": {"log10_of_the_rate_per_s": {"ωB97M-V": 8.4, "PBE0-D3(BJ)": 8.0, "r²SCAN-D4": 4.8, "ωB97M(2)": -4.7, "CCSD(T)": 3.3}, "spread_across_methods_in_powers_of_ten": 13.0, "in_ωB97M-V": {"set_by": "the products' parting", "ΔH_kJ_per_mol": 107, "log10_of_the_prefactor_of_exp(−ΔH/RT)_per_s": 20.1}}, "300 °C": {"log10_of_the_rate_per_s": {"ωB97M-V": 10.4, "PBE0-D3(BJ)": 10.1, "r²SCAN-D4": 7.4, "ωB97M(2)": -0.4, "CCSD(T)": 6.2}, "spread_across_methods_in_powers_of_ten": 10.8, "in_ωB97M-V": {"set_by": "the products' parting", "ΔH_kJ_per_mol": 106, "log10_of_the_prefactor_of_exp(−ΔH/RT)_per_s": 20.0}}, "400 °C": {"log10_of_the_rate_per_s": {"ωB97M-V": 11.8, "PBE0-D3(BJ)": 11.6, "r²SCAN-D4": 9.3, "ωB97M(2)": 2.6, "CCSD(T)": 8.2}, "spread_across_methods_in_powers_of_ten": 9.2, "in_ωB97M-V": {"set_by": "the products' parting", "ΔH_kJ_per_mol": 104, "log10_of_the_prefactor_of_exp(−ΔH/RT)_per_s": 19.9}}}, "species": [{"species": "MnCp(C2Me2)(CO)2", "name": "(2-butyne)dicarbonyl(cyclopentadienyl)manganese", "formula": "C11H11MnO2", "spin": "singlet", "spins_tried": ["singlet", "triplet", "quintet"], "starts_relaxed": {"by the learned potential": 44, "by DFT, until clearly higher": 4}, "in_PBE0-D3(BJ)": {"bonds_to_the_centre": [{"ligand": "Cp", "count": 1, "binds": "by 5 of its 5 possible donor atoms", "distances_Å": {"Mn–C": [2.115, 2.128, 2.128, 2.158, 2.158]}, "sum_of_those_bonds'_orders": 1.28, "ligand's_intrinsic_charge_e": -0.3}, {"ligand": "C2Me2", "count": 1, "binds": "by 2 of its 2 possible donor atoms", "distances_Å": {"Mn–C": [2.107, 2.107]}, "sum_of_those_bonds'_orders": 0.79, "ligand's_intrinsic_charge_e": -0.11}, {"ligand": "CO", "count": 2, "distances_Å": {"Mn–C": 1.762}, "bond_order": 1.04, "relaxed_force_constant_N_per_m": 346, "ligand's_intrinsic_charge_e": -0.12}], "angles_degrees": {"C–Mn–C": [89], "C–Mn–C2Me2": [94], "C–Mn–Cp": [124], "C2Me2–Mn–Cp": [123]}, "centre's_charge_e": {"intrinsic": 0.65, "Bader": 0.95}, "dipole_moment_D": 3.02, "highest_filled_level_eV": -5.73, "orbital_gap_eV": 5.43, "zero_point_energy_kJ_per_mol": 498.5, "entropy_at_298_K_J_per_mol_K": 498, "strongest_harmonic_infrared_bands_[cm⁻¹,km/mol]": [[607, 70], [645, 79], [2029, 886], [2075, 900], [3039, 69]], "atoms_Å": "Mn 0.000 0.000 0.000; C -0.882 1.434 1.349; C -0.454 2.102 0.178; C 0.940 1.908 0.050; C 1.382 1.120 1.144; C 0.247 0.828 1.944; H -1.896 1.376 1.710; H -1.084 2.642 -0.510; H 1.561 2.291 -0.745; H 2.395 0.804 1.334; H 0.247 0.243 2.850; C -1.701 0.350 -2.767; C -1.567 -0.156 -1.400; C -1.936 -0.744 -0.368; C -2.861 -1.501 0.478; H -2.698 0.137 -3.162; H -1.538 1.429 -2.806; H -0.963 -0.109 -3.429; H -3.050 -0.981 1.420; H -2.449 -2.480 0.731; H -3.817 -1.650 -0.031; C 0.976 -0.444 -1.398; O 1.632 -0.705 -2.304; C 0.242 -1.617 0.657; O 0.409 -2.656 1.116"}}, {"species": "MnCp(CO)2", "name": "dicarbonyl(cyclopentadienyl)manganese", "formula": "C7H5MnO2", "spin": "triplet", "⟨S²⟩_in_ωB97M-V": 2.038, "spins_tried": ["singlet", "triplet", "quintet"], "electronic_energies_of_other_low_spins_over_this_one_kJ_per_mol": {"broken-symmetry singlet (a mixture of spins, with ⟨S²⟩ = 0.27 in ωB97M-V)": {"ωB97M-V": 22.6, "PBE0-D3(BJ)": 28.7, "r²SCAN-D4": 14.8, "ωB97M(2)": -17.4}}, "starts_relaxed": {"by the learned potential": 78, "by DFT, until clearly higher": 3}, "in_PBE0-D3(BJ)": {"bonds_to_the_centre": [{"ligand": "Cp", "count": 1, "binds": "by 5 of its 5 possible donor atoms", "distances_Å": {"Mn–C": [2.129, 2.13, 2.175, 2.175, 2.177]}, "sum_of_those_bonds'_orders": 1.15, "ligand's_intrinsic_charge_e": -0.43}, {"ligand": "CO", "count": 1, "distances_Å": {"Mn–C": 1.814}, "bond_order": 0.99, "relaxed_force_constant_N_per_m": 247, "ligand's_intrinsic_charge_e": -0.15}, {"ligand": "CO", "count": 1, "distances_Å": {"Mn–C": 1.826}, "bond_order": 0.97, "relaxed_force_constant_N_per_m": 238, "ligand's_intrinsic_charge_e": -0.15}], "angles_degrees": {"C–Mn–C": [102], "C–Mn–Cp": [128, 129]}, "centre's_charge_e": {"intrinsic": 0.73, "Bader": 0.96}, "centre's_intrinsic_spin_population": 1.99, "dipole_moment_D": 2.12, "highest_filled_level_eV": -5.94, "orbital_gap_eV": 3.37, "zero_point_energy_kJ_per_mol": 265.8, "entropy_at_298_K_J_per_mol_K": 411, "strongest_harmonic_infrared_bands_[cm⁻¹,km/mol]": [[560, 95], [634, 60], [828, 60], [2018, 1912], [2112, 825]], "atoms_Å": "Mn 0.000 0.000 0.000; C -0.687 -1.581 1.326; C 0.251 -2.077 0.394; C 1.490 -1.394 0.613; C 1.300 -0.486 1.677; C -0.050 -0.577 2.096; H -1.722 -1.875 1.408; H 0.080 -2.856 -0.333; H 2.410 -1.571 0.079; H 2.036 0.197 2.072; H -0.509 0.004 2.881; C 0.334 -0.009 -1.783; O 0.580 -0.080 -2.898; C -0.917 1.564 0.215; O -1.496 2.531 0.409"}}, {"species": "butyne", "name": "2-butyne", "formula": "C4H6", "smiles": "CC#CC", "spin": "singlet"}], "notes_on_the_results": {"doubts": ["ωB97M-V's reaction energy is 46 kJ/mol below CCSD(T)'s 162 (both electronic), so the main value is unsure.", "The reaction energy by ωB97M(2) lies 86 kJ/mol outside the range of ωB97M-V, PBE0-D3(BJ) and r²SCAN-D4. Either side may be wrong, as where one determinant describes a species badly.", "The methods disagree on the spin of MnCp(CO)2: the broken-symmetry singlet (a mixture of spins, with ⟨S²⟩ = 0.27 in ωB97M-V) is lower in ωB97M(2). Every value is for the triplet."]}, "run_times": ["search over shapes, conformers and spins, with the learned potential OrbMol-v2, 3 runs (10 to 25 atoms): 20 to 358 s each on 4 vCPUs (AMD EPYC).", "PBE0-D3(BJ) relaxations and vibrations, in the DFT code (25 atoms): 1,077 s on 16 vCPUs (AMD EPYC).", "single points in four functionals, with PBE0's charges and bond orders, in the DFT code (25 atoms): 623 s on 16 vCPUs (AMD EPYC).", "PBE0-D3(BJ) relaxations and vibrations, in the DFT code (15 atoms): 1,215 s on 8 vCPUs (AMD EPYC).", "single points in four functionals, with PBE0's charges and bond orders, in the DFT code, 2 runs (15 atoms): 337 to 464 s each on 8 vCPUs (AMD EPYC).", "PBE0-D3(BJ) relaxations and vibrations, in the DFT code (10 atoms): 13 s on 4 vCPUs (AMD EPYC).", "single points in four functionals, with PBE0's charges and bond orders, in the DFT code (10 atoms): 22 s on 4 vCPUs (AMD EPYC).", "CCSD(T) in a triple-zeta basis, and MP2 in a quadruple-zeta one, in the DFT code, 2 runs (15 to 25 atoms): 72 to 142 s each on one H200.", "CCSD(T) in a triple-zeta basis, and MP2 in a quadruple-zeta one, in the DFT code (10 atoms): 13 s on 8 vCPUs (AMD EPYC).", "PBE0-D3(BJ) single points of the two unrelaxed fragments, in the DFT code (15 atoms): 23 s on 8 vCPUs (AMD EPYC)."]}